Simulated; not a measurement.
{"formula": "Ba3Mn2ZrO9", "space_group": "P6_3/mmc", "property": "refractive index and optical absorption", "method": {"name": "r²SCAN+U by independent particles, moved to HSE06's gap, without excitons, local fields, phonons or spin–orbit coupling", "program": "dft", "known_error": "We have no test on magnets, and in our tests on 54 other crystals with direct gaps over 1.2 eV, it missed the refractive index measured below the gap by 3% on average."}, "notes": ["In a magnet one shift for all transitions is crude, and those within an ion's own shell, which colour many such crystals, are missing.", "The onsets share the error of HSE06's gap. In our tests on 44 magnetic insulators of 3d metals, HSE06 missed the measured gap, mostly an edge of absorption, by 0.7 eV on average, and was usually too wide.", "The remaining notes are on the crystal's structure and ground state.", "In our tests on oxides, the gap in r²SCAN with a U missed measured ones by 0.5 eV on average, and was about as often too wide as too narrow.", "r²SCAN+U can choose the wrong magnetic order, or give one to a crystal that really has none."], "values": {"refractive_index_at_long_wavelengths": 2.21, "electronic_permittivity": 4.86, "refractive_index_at_589_nm": 2.29, "refractive_index_at_589_nm_by_polarisation": {"across c": 2.26, "along c": 2.34}, "birefringence_at_long_wavelengths": 0.067, "birefringence_at_589_nm": 0.082, "abbe_number": 20, "onset_of_direct_absorption_at_1_per_μm_eV": 4.06, "onset_above_band_gap_eV": 0.16, "onset_of_direct_absorption_at_10_per_μm_eV": 4.18, "direct_absorption_at_589_nm_per_μm": 0, "efficiency_of_an_ideal_solar_cell_0.5_μm_thick_by_direct_absorption_percent": 0.0}, "structure": {"cell": {"a": 5.741, "c": 14.043}, "sites": [["Ba", "2b", 0, 0, 0.25], ["Ba", "4f", "1/3", "2/3", 0.0951], ["Mn", "4f", "1/3", "2/3", 0.6591], ["Zr", "2a", 0, 0, 0], ["O", "6h", 0.5219, 0.0438, 0.25], ["O", "12k", 0.1728, 0.3456, 0.5849]], "relaxed_in": "r²SCAN+U (U = 1.7 eV on Mn)", "starting_structure": "a guess, made by putting other elements into another crystal's structure, and relaxing or resizing it with learned potentials"}, "ground_state": {"method": "r²SCAN+U", "program": "dft", "energy_above_hull_meV_per_atom": 1, "magnetic_order": "antiferromagnetic"}, "notes_on_the_results": {"notes": ["Every transition is moved up by 1.14 eV, which makes the least direct gap 3.89 eV, as in HSE06. That is also its band gap.", "The transition across r²SCAN+U's least direct gap, at Γ, is weak: its Kane energy 2|p|²/m is 0.03 eV, as a mean over polarisations (0.04 across c and 0.00 along c). That is summed over the 2 transitions within about 0.03 eV of the lowest. The first transition at that point whose mean Kane energy is 1 eV or more lies 0.31 eV higher.", "The polarisations' onsets lie close together: their spread, from where one reaches 1 per μm to where all do, is 0.01 eV.", "Up to 11 eV, the mean ε₂, smoothed by 0.1 eV, has peaks of 4.4 at 4.5 eV, 6.3 at 5.3 eV, 5.2 at 6.9 eV and 6.0 at 7.6 eV."]}, "run_times": {"this_property": ["HSE06 single point with band energies (30 atoms, 32 k-points, bands at 2 k-points, spin-polarised): 2.2 min on 16 vCPUs (AMD EPYC).", "r²SCAN+U single point with independent-particle optics (30 atoms, 147 k-points, 273 bands, k·p interpolation between the k-points, spin-polarised): 2.0 min on 16 vCPUs (AMD EPYC).", "r²SCAN+U single point with independent-particle optics (30 atoms, 147 k-points, 1 k-point for the optics, 107 empty bands, spin-polarised): 48 s on 16 vCPUs (AMD EPYC).", "Together these used 81 vCPU-minutes."]}}